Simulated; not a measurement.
{"formula": "Ca2Ir3PdAs4", "space_group": "P-4m2", "property": "optical response and colour of a metal", "method": {"name": "r²SCAN", "program": "dft", "known_error": "In our tests on 21 metals, its reflectance near 633 nm missed the measured one by 4 percentage points in the median, but by 19 to 28 in copper, TiN and AuAl₂, and in an earlier test by 38 in VN."}, "notes": ["The spectrum is that of independent particles, without local fields or spin–orbit coupling. The free electrons' damping isn't calculated, but taken as 0.1 eV. The transitions between bands are smeared by 0.1 eV, and their lifetimes, which would smooth peaks and dips, are left out.", "A reflectance is a flat surface's at normal incidence, and the colour is that of its mirror reflection in daylight. They and ε are means over polarisations. The film is free-standing and has that mean ε, and the sunlight is AM1.5G. The sphere is far smaller than the wavelength, and a value for a range is a mean over photon energy.", "The lowest plasmon is taken as the first energy at which ε₁ rises through zero with an ε₂ under 2, or under 5 if that zero is sharp. The strongest peak of energy loss can lie far higher. Over 8 eV ε₁ often grazes zero, so the plasmon can be many eV wide, and another zero could have counted. Its energy hasn't been tested against measurement."], "structure": {"cell": {"a": 4.349, "c": 9.713}, "sites": [["Ca", "2g", 0, 0.5, 0.2581], ["Ir", "1a", 0, 0, 0], ["Ir", "2g", 0, 0.5, 0.6163], ["Pd", "1b", 0.5, 0.5, 0], ["As", "1c", 0.5, 0.5, 0.5], ["As", "1d", 0, 0, 0.5], ["As", "2g", 0, 0.5, 0.8648]], "relaxed_in": "r²SCAN", "starting_structure": "a calculated one from the Alexandria database"}, "values": {"unscreened_plasma_energy_of_free_electrons_eV": 3.92, "least_unscreened_plasma_energy_over_polarisations_eV": 2.23, "polarisation_of_plasmon_and_onset": "across c", "lowest_plasmon_eV": 18.33, "interband_onset_eV": null, "reflectance_percent": {"450 nm": 38, "550 nm": 41, "633 nm": 53, "650 nm": 56}, "permittivity_at_633_nm": {"ε1": -5.1, "ε2": 9.9}, "interband_ε2": {"0.5 eV": 65, "0.75 eV": 53, "1 eV": 27, "1.25 eV": 27, "1.5 eV": 21, "2 eV": 9.3, "3 eV": 8.1, "5 eV": 6.8}, "plasmonic_quality_−ε1/ε2_at_633_nm": 0.52, "colour_CIELAB": {"L*": 72, "a*": 7, "b*": 7, "C*": 10}, "sunlight_absorbed_by_an_opaque_piece_percent": 43, "daylight_through_a_10_nm_film_percent": 45, "width_of_hyperbolic_range_eV": 0.0, "absorption_of_a_small_sphere_in_water_um2_per_um3": {"400 to 700 nm": 24, "700 to 1350 nm": 6.5}, "mean_interband_ε2_from_800_to_2500_nm": 36}, "ground_state": {"method": "r²SCAN", "program": "dft", "energy_above_hull_meV_per_atom": 82, "magnetic_order": "none"}, "notes_on_the_results": {"notes": ["The free electrons' plasma energy is 3.92 eV (4.5 across c and 2.2 along c). The plasmon is given for light polarised across c, where the crystal conducts best. That polarisation's ε₁ first rises through zero at 2.13 eV, but with an ε₂ of 7.2 that is too damped to count as a plasmon. The lowest zero that is sharp, or has little loss, is the plasmon at 18.33 eV.", "Up to 8 eV, the mean ε₂ of the transitions between bands has a local peak of 9.1 at 6.8 eV. For light polarised across c, the ε₂ of the transitions between bands is already over 1 at 0.3 eV, the lowest energy that is looked at, so no onset is given. A clear window, in which it stays under 1 just above the plasmon, is looked for only where the plasmon lies under 5 eV.", "At 633 nm, by axis, ε is −2.9 + 7.8i across c and −9.6 + 14i along c. Depending on the polarisation, it reflects 48% across c and 65% along c, a contrast of 17 points.", "The absorption of a small sphere of it in water has no strong, clear peak between 0.5 and 5 eV. The sphere's plasmon needs ε₁ near −3.5 and a small ε₂.", "From 2.14 eV to 3.26 eV, ε₁ is negative for one polarisation and positive for another, and that is the widest of several such stretches. But to count as hyperbolic it has to be larger in size than ε₂ in both, and no such range is 0.05 eV wide. Within that stretch it comes nearest at 2.43 eV, where ε is 2.6 + 8.4i across c and −2.5 + 7.7i along c."]}, "run_times": {"this_property": ["r²SCAN single point with independent-particle optics (10 atoms, 294 k-points, 147-point k-mesh for the optics, 161 bands, k·p interpolation between the k-points): 98 s on 4 vCPUs (AMD EPYC)."]}}